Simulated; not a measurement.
{"step": "Mo(PhMe)2* → Mo(PhMe)* + PhMe*", "abbreviations": {"PhMe": "toluene, C7H8"}, "face": "Mo(110)", "about": "Part of a network of reactions for the thermal atomic layer deposition of Mo on itself. The slab was cut from the crystal at rev-vdW-DF2's lattice (a = 3.149 Å), and is 6.7 Å thick, with its lowest 50% of atoms held. In rev-vdW-DF2's tests of this slab with Cl, CO and an adatom, a finer k-mesh than the energies' moved an energy of adsorption by up to 0.03 eV (1.5%), a wider cell (where the site was the same) by 0.02 eV (0.8%), and more held layers by 0.02 eV (0.9%), where the percentages are of those energies' mean size. ", "method": "Plane-wave PAW DFT in our DFT code. rev-vdW-DF2 made the structures and vibrations, from starts that learned potentials proposed, and r²SCAN+rVV10, optB88-vdW and RPBE are single points on those structures. optB88-vdW is close kin to rev-vdW-DF2, so their agreement shows little, and RPBE has no dispersion, so it binds large fragments too weakly. A star marks what is adsorbed. Each fragment is alone in its cell on a clean face, where a film that grows is crowded and rough. Energies are electronic, with no zero-point energy unless they say so. The slab is Mo100, with its lowest 50 atoms held, in a cell of 1.75 nm² by 27.5 Å, with a dipole correction. Its k-mesh is 2×2 shifted for structures and 3×3 for energies, which are extrapolated from a Gaussian smearing of 0.2 eV. Each energy had a search for lower electronic states. rev-vdW-DF2's also tested for a magnet, and the other methods have spin only where it found one. Wavenumbers are with the slab held still, so by the reduced mass the stretch of a bond to one of its atoms is too low, by up to about half where that atom is much the lighter. Reactants and products are each at their lowest found, and apart, from runs that aren't among those timed here. For a metal complex that any cycle doses, a whole silane, H2, O2, O3 and N2O, that is only among the forms in which it lands from the gas. Free molecules and solids were relaxed in rev-vdW-DF2 too, in cells and meshes of their own, and each method has one cutoff for them and the slab. Atoms count as bonded within 1.22 times the sum of their covalent radii plus 0.1 Å, and hollows of different stacking aren't told apart.", "search": "The learned potential PET-MAD began 64 scans, and refined the lowest. Another learned potential climbed from 32 copies of the lowest tops. DFT tried 4 of the lowest paths, and a lower one may exist. Moves between sites and conformers are taken to be faster than the step. One calculator jumped between all these structures, which is the likely cause of any warning on its trajectory's energy.", "known_errors": ["Against 15 barriers of small molecules on Ru, Rh, Ir and NiAl, derived from measurements (three are those of functionals that match molecular beams, one of them RPBE), the mean absolute error was 0.41 eV (46% of the mean size) in rev-vdW-DF2, 0.50 (55%) in r²SCAN+rVV10, 0.35 (39%) in optB88-vdW and 0.16 (18%) in RPBE. On average rev-vdW-DF2 put the 7 from the gas 0.56 eV (77%) too low, the 5 splittings on the surface 0.29 eV (31%) too low and the 3 recombinations 0.28 eV (22%) too high. In rev-vdW-DF2, 29 differences between them of over 0.2 eV (0.87 on average) were 58% off, and 86% had the right sign. So rev-vdW-DF2 missed our pass mark (0.2 eV and 25%, with differences under 50% off and 85% right in sign). RPBE met it. Trends between faces are barely tested. No measured case had a halogen, a precursor or a large ligand, or was on Mo or a silicide.", "In all 26 whole reactions that were checked against tabulated enthalpies (of metal halides, carbonyls and RuO₄), all four methods put the way from the gaseous precursor to the film too far uphill, by a mean 1.6 to 1.9 eV a molecule (47% to 57% of the mean size). Their spread doesn't show this error, and how it's shared among the steps is unknown.", "A random 162 steps were searched again on PET-MAD alone, about three times as hard and from another seed. In rev-vdW-DF2 its top was over 0.1 eV lower (about 14% of a typical barrier) in 24, and that much higher in 11. Only 10 of the lower ones were converged saddles that lead to the products, and those were at most 0.5 eV lower.", "As a test of the program alone, VASP made r²SCAN+rVV10 single points on the same structures for 1099 steps of smaller fragments without spin. Its barriers differed from our DFT code's by a mean 0.004 eV (0.6% of their mean size), and by at most 0.03."], "outcome": "On the lowest proposed path DFT couldn't converge this step's saddle, so the barrier is only an estimate, which may be too high or too low. The top is no stationary point: DFT relaxed it with its reacting coordinates held where PET-MAD's path was highest, and with springs on any other bond within the adsorbate that was about to part. Its distances from the slab were held too, as a first relaxation slid away from that point or was otherwise unsound. ", "reaction_energy_eV": {"rev-vdW-DF2": -3.32, "r²SCAN+rVV10": -3.57, "optB88-vdW": -3.19, "RPBE": -2.29, "range": "1.28 eV, 41% of their mean size (0.38 eV without RPBE)", "signs": "agree"}, "in_rev-vdW-DF2": {"apart": {"Mo(PhMe)2*": "C to 1 Mo (×3); C to 3 Mo; C to 2 Mo", "Mo(PhMe)*": "Mo to 4 Mo; C to 1 Mo (×4); C to 2 Mo (×2)", "PhMe*": "C to 1 Mo (×3); C to 2 Mo (×2); C to 3 Mo"}, "at_the_top": {"bonds_to_the_slab_Å": {"C6–Mo(s)": [2.12], "C7–Mo(s)": [2.44, 2.46], "C9–Mo(s)": [2.18], "C11–Mo(s)": [2.42, 2.48], "C13–Mo(s)": [2.23], "C15–Mo(s)": [2.38, 2.43, 2.66]}, "own_bonds_Å": {"C2–C6": 1.51, "C6–C7": 1.47, "C7–C9": 1.47, "Mo1–C11": 2.32, "C9–C11": 1.49, "C11–H12": 1.14, "Mo1–C13": 2.17, "C11–C13": 1.5, "C6–C15": 1.49, "C13–C15": 1.5, "Mo1–C21": 2.21, "C17–C21": 1.5, "Mo1–C22": 2.2, "C21–C22": 1.43, "Mo1–C24": 2.22, "C22–C24": 1.44, "Mo1–C26": 2.32, "C24–C26": 1.43, "Mo1–C28": 2.19, "C26–C28": 1.42, "Mo1–C30": 2.18, "C21–C30": 1.43, "C28–C30": 1.44}, "bader_charge_e": -1.03, "bader_charges_e": {"Mo1": 1.11, "C2": 0.04, "C6": -0.17, "C7": -0.23, "C9": -0.26, "C11": -0.41, "C13": -0.36, "C15": -0.31, "C17": 0.04, "C21": -0.09, "C22": -0.15, "C24": -0.15, "C26": -0.12, "C28": -0.16, "C30": -0.15}, "work_function_eV": {"clean": 4.84, "with_it": 4.04}, "d_band_centre_of_the_bonded_atoms_when_clean_eV": -0.2, "largest_move_of_a_slab_atom_Å": 0.12, "wavenumbers_cm-1": "32 35 46 67 82 90 111 129 155 195 211 217 253 281 308 314 318 353 374 392 412 436 451 464 499 510 521 566 579 592 614 659 680 710 768 771 775 780 799 823 827 834 851 869 897 950 955 964 986 989 997 1011 1016 1033 1036 1110 1111 1116 1170 1185 1196 1227 1250 1264 1279 1339 1351 1360 1364 1388 1403 1410 1426 1433 1435 1458 1468 2508 2766 2786 2877 2929 2938 2969 2979 2988 3005 3009 3079 3083 3089 3099 3105"}}, "notes": ["Mo(PhMe)2* is taken as it lands from the gas, with no full bond from its Mo to the slab. A form with one may be much lower, and may be the one in which it lands on another face.", "Whatever has over nine atoms other than H is in a wider cell than the rest. Each energy is taken against its own cell's clean slab."], "notes_on_the_results": {"doubts": ["Mo(PhMe)* has a ring that lies on the slab, and holds its Mo by only one carbon, so it's well on the way to splitting."]}, "run_times": ["a search for a fragment's poses with the learned potential PET-MAD (131 atoms): 1,387 s on 16 vCPUs (AMD EPYC).", "a search for a step's saddles with the learned potential PET-MAD (131 atoms): 6,162 s on 16 vCPUs (Intel Xeon).", "rev-vdW-DF2 search for a saddle and its ends in our DFT code, with the learned potential PET-MAD choosing the steps (131 atoms): 39,245 s on 16 vCPUs (Intel Xeon).", "rev-vdW-DF2 relaxation of a slab in our DFT code (100 atoms): 112 s on 16 vCPUs (AMD EPYC).", "rev-vdW-DF2 single point on a slab in our DFT code, with a search for lower electronic states, 2 runs (100 atoms): 46 to 698 s each on 16 vCPUs (AMD EPYC).", "r²SCAN+rVV10 single point on a slab in our DFT code, with a search for lower electronic states, 2 runs (100 to 131 atoms): 342 to 685 s each on 16 vCPUs (AMD EPYC, Intel Xeon).", "optB88-vdW single point on a slab in our DFT code, with a search for lower electronic states, 2 runs (100 to 131 atoms): 82 to 171 s each on 16 vCPUs (AMD EPYC).", "RPBE single point on a slab in our DFT code, with a search for lower electronic states, 2 runs (100 to 131 atoms): 78 to 134 s each on 16 vCPUs (AMD EPYC, Intel Xeon).", "searches for saddles and their ends with a learned potential, and not DFT (131 atoms): 16 s on one shared H100.", "rev-vdW-DF2 relaxation of a held top in our DFT code, with the learned potential PET-MAD choosing the steps (131 atoms): 771 s on 16 vCPUs (Intel Xeon).", "rev-vdW-DF2 single point on a slab in our DFT code, with a search for lower electronic states (131 atoms): 959 s on 32 vCPUs (Intel Xeon).", "a run of our DFT code that needed more memory, 6 runs (131 atoms): 459 to 2,497 s each on 16 vCPUs (AMD EPYC, Intel Xeon).", "rev-vdW-DF2 force constants of an adsorbate by finite differences in our DFT code, 6 runs (131 atoms): 1,576 to 5,751 s each on 32 vCPUs (Intel Xeon)."]}